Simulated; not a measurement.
{"formula": "Y4TeS2", "space_group": "R-3m", "property": "electric field gradients and quadrupole couplings", "method": {"name": "r²SCAN+rVV10", "program": "dft", "known_error": "In our tests on 74 crystals, none a known magnet or with a U, 83 quadrupole couplings lay typically 10% from the measured ones, but small ones can be far off, and in four salts with nearly degenerate d orbitals Fe's Mössbauer splittings were mostly 1.6 to 3 times too large."}, "notes": ["The gradients are for atoms at rest. Vzz is the tensor's principal value of largest size. A coupling is the size of eQVzz/h, for the isotope's tabulated quadrupole moment Q (Stone, IAEA, INDC(NDS)-0833, 2021). A site's number counts its element's sites in the structure's order.", "Spin–orbit coupling is left out, which can move the gradients at and beside Te. In our tests it moved some heavy elements' by next to nothing, and Bi's in Bi₂Se₃ by over half.", "The gradients are those of the magnetic state, whose order, uneven filling of the orbitals or slight distortion can give a site a gradient or an asymmetry that the structure's symmetry forbids. Where it makes a site's atoms differ, the largest is given. An NQR line leaves out the hyperfine field of that order, which would split it."], "caution": "Some of these results are doubtful; see the notes after them.", "structure": {"cell": {"a": 3.963, "c": 39.224}, "sites": [["Y", "6c", 0, 0, 0.1294], ["Y", "6c", 0, 0, 0.2803], ["Te", "3a", 0, 0, 0], ["S", "6c", 0, 0, 0.4234]], "relaxed_in": "r²SCAN+rVV10", "starting_structure": "a calculated one from the Alexandria database"}, "values": {"sites": {"Y1": {"Vzz_1e21_V_per_m2": -0.85, "asymmetry": 0.0}, "Y2": {"Vzz_1e21_V_per_m2": 0.03}, "Te": {"Vzz_1e21_V_per_m2": 9.76, "asymmetry": 0.0}, "S": {"Vzz_1e21_V_per_m2": -0.68, "asymmetry": 0.0, "Vzz_axis": "along c", "isotope": "33S", "quadrupole_coupling_size_MHz": 1.14, "highest_NQR_line_MHz": 0.569}}}, "ground_state": {"method": "r²SCAN+rVV10", "program": "dft", "energy_above_hull_meV_per_atom": 39, "magnetic_order": "ferromagnetic", "kind_of_order_is_decided_in_this_method": false}, "notes_on_the_results": {"notes": ["By Löwdin's projections, S's p orbital along the axis of Vzz holds 1.56 electrons, and the two across it 1.55 each on average. These counts move charge from anions to cations, so they compare only between sites with like neighbours, and to about 0.03 electron. In our tests an imbalance of under 0.2 electron followed the gradient poorly.", "At Y1, Y2 and Te, a coarser mesh of k-points may change the gradient by up to a quarter, or by 0.04 × 10²¹ V/m² where it is small.", "At Y2 the asymmetry comes out as 0.00. Only Vzz is given as a value, and it shows only that the gradient is near zero, since in a metal so small a one may be mostly the k-mesh's noise.", "The remaining notes are on the crystal's structure and ground state.", "The magnetic order is undecided, since the lowest states are too close to rank with confidence. DFT often gives a metal weak moments that the real one lacks, so this one's may not be real."]}, "run_times": {"this_property": ["r²SCAN+rVV10 single point with electric field gradients, 2 runs (7 atoms, spin-polarised): 29 s (1,024 k-points) and 56 s (2,646 k-points) on 16 vCPUs (AMD EPYC).", "r²SCAN+rVV10 single point (7 atoms, 675 k-points, spin-polarised): 23 s on 16 vCPUs (AMD EPYC).", "Together these used 29 vCPU-minutes."]}}